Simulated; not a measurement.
{"formula": "Mn3Rh4Sb", "space_group": "I4/mmm", "property": "electric field gradients and quadrupole couplings", "method": {"name": "r²SCAN", "program": "dft", "known_error": "In our tests on 74 crystals, none a known magnet or with a U, 83 quadrupole couplings lay typically 10% from the measured ones, but small ones can be far off, and in four salts with nearly degenerate d orbitals Fe's Mössbauer splittings were mostly 1.6 to 3 times too large."}, "notes": ["The gradients are for atoms at rest. Vzz is the tensor's principal value of largest size. A coupling is the size of eQVzz/h, for the isotope's tabulated quadrupole moment Q (Stone, IAEA, INDC(NDS)-0833, 2021). A site's number counts its element's sites in the structure's order.", "Spin–orbit coupling is left out, which can move the gradients at and beside Sb. In our tests it moved some heavy elements' by next to nothing, and Bi's in Bi₂Se₃ by over half.", "The gradients are those of the magnetic state, whose order, uneven filling of the orbitals or slight distortion can give a site a gradient or an asymmetry that the structure's symmetry forbids. Where it makes a site's atoms differ, the largest is given. An NQR line leaves out the hyperfine field of that order, which would split it.", "The remaining notes are on the crystal's structure and ground state.", "r²SCAN can give a metal moments that are too large, or that the real one lacks, and can choose the wrong order.", "r²SCAN's large moments on Mn made several metals' volumes over 5% too large in our tests."], "caution": "Some of these results are doubtful; see the notes after them.", "structure": {"cell": {"a": 4.372, "c": 12.288}, "sites": [["Mn", "2a", 0, 0, 0], ["Mn", "4e", 0, 0, 0.2478], ["Rh", "8g", 0, 0.5, 0.1258], ["Sb", "2b", 0, 0, 0.5]], "relaxed_in": "r²SCAN", "starting_structure": "a guess, made by putting other elements into another crystal's structure, and relaxing or resizing it with learned potentials"}, "values": {"sites": {"Mn1": {"Vzz_1e21_V_per_m2": -3.15, "asymmetry": 0.0, "isotope": "55Mn", "quadrupole_coupling_size_MHz": 25.1, "highest_NQR_line_MHz": 7.53}, "Mn2": {"Vzz_1e21_V_per_m2": 1.63, "asymmetry": 0.0, "isotope": "55Mn", "quadrupole_coupling_size_MHz": 13.0, "highest_NQR_line_MHz": 3.9}, "Rh": {"Vzz_1e21_V_per_m2": 2.69, "asymmetry": 0.59}, "Sb": {"Vzz_1e21_V_per_m2": 1.78, "asymmetry": 0.0, "Vzz_axis": "along c", "isotope": "121Sb", "quadrupole_coupling_size_MHz": 23.3, "highest_NQR_line_MHz": 7.0}}}, "ground_state": {"method": "r²SCAN", "program": "dft", "energy_above_hull_meV_per_atom": 0, "magnetic_order": "ferromagnetic"}, "notes_on_the_results": {"notes": ["By Löwdin's projections, Sb's p orbital along the axis of Vzz holds 1.12 electrons, and the two across it 1.15 each on average. These counts move charge from anions to cations, so they compare only between sites with like neighbours, and to about 0.03 electron. In our tests an imbalance of under 0.2 electron followed the gradient poorly.", "At Mn1, Mn2 and Rh, a coarser mesh of k-points may change the gradient by up to a quarter, or by 0.04 × 10²¹ V/m² where it is small."]}, "run_times": {"this_property": ["r²SCAN single point with electric field gradients, 2 runs (8 atoms, spin-polarised): 31 s (1,728 k-points) and 58 s (4,000 k-points) on 16 vCPUs (AMD EPYC).", "r²SCAN single point (8 atoms, 800 k-points, spin-polarised): 90 s on 4 vCPUs (AMD EPYC).", "Together these used 30 vCPU-minutes."]}}